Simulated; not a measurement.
{"formula": "Ba3(AsO4)2", "space_group": "R-3m", "property": "point defect", "of": {"defect": "O vacancy", "site": ["O", "18h", 0.1595, 0.8405, 0.5659]}, "method": {"name": "r²SCAN supercell at one k-point, searched from several starting structures in PBEsol, corrected for its size, and set against HSE06's band edges", "program": "VASP 6.6.1, with our DFT code for the band edges and the permittivity, and pydefect 0.10.1 for the correction", "known_error": "Seven anion vacancies' levels were 0.6 eV from measured ones on average; formation energies were 0.5 eV off for Schottky and Frenkel pairs, nearly all in halides, and a like calculation of neutral oxygen vacancies was 0.8 eV off."}, "notes": ["The remaining notes are on the crystal's structure and ground state.", "The gap in r²SCAN is typically 20 to 30% too narrow, by our tests."], "caution": "Some of these results are doubtful; see the notes after them.", "values": {"host_band_gap_eV": 6.28, "stable_charges": [2, 0], "further_charges_may_be_stable": true, "transition_levels": [{"charges": "+2/0", "above_valence_band_eV": 2.43, "below_conduction_band_eV": 3.85}], "formation_energy_with_fermi_level_at_valence_band_top_eV": {"+2": -4.57, "+1": -1.75, "0": 0.29}, "formation_energy_with_fermi_level_in_mid_gap_eV": 0.29, "growth_for_these_energies": {"favours_the_defect": "most", "chemical_potentials_from_elements_at_0_K_eV": {"O": -2.91}, "in_equilibrium_with": ["solid Ba₃As₂O₆ (structure by analogy)"]}, "opposite_growth": {"chemical_potentials_from_elements_at_0_K_eV": {"O": -1.1}, "in_equilibrium_with": ["O₂ gas at 1000 K and 1 bar"], "adds_to_formation_energy_eV": 1.81}, "capture_of_a_carrier": {"charge_before": 2, "captures": "electron", "zero_phonon_line_eV": 3.47, "relaxation_energy_eV": 2.82, "mean_phonon_energy_meV": 27, "huang_rhys_factor": 103.6, "classical_barrier_to_nonradiative_capture_eV": 0.04, "emission_peak_if_radiative_eV": null, "emission_width_at_300_K_eV": null}}, "structure": {"cell": {"a": 5.783, "c": 21.291}, "sites": [["Ba", "3a", 0, 0, 0], ["Ba", "6c", 0, 0, 0.2061], ["As", "6c", 0, 0, 0.4071], ["O", "6c", 0, 0, 0.3279], ["O", "18h", 0.1595, 0.8405, 0.5659]], "relaxed_in": "r²SCAN", "starting_structure": "a measured one from the Crystallography Open Database"}, "ground_state": {"method": "r²SCAN", "program": "our DFT code", "energy_above_hull_meV_per_atom": 0, "magnetic_order": "none"}, "notes_on_the_results": {"notes": ["Charges from +2 to 0 were calculated, in a supercell of 52 atoms whose images lie 9.7 Å apart. There, at one mean-value k-point, away from Γ, VASP relaxed seven defect structures with PBEsol, and then, with r²SCAN, the best at each charge that the defect held. A relaxation stops, often at its first step in the second functional, once it is predicted to gain under 4 meV more in the first or 8 meV in the second, and that gain is counted. One that runs out of steps may have up to 50 meV left. The size correction (after Kumagai and Oba) uses a static permittivity of 10 to 23 by axis. Of two sites it is on the one that is lowest at a charge of +2, by 0.19 eV in PBEsol. Its other charges were started only there, and on another site its levels may differ.", "Aligned by the mean electrostatic potential, HSE06's valence-band top lies 0.82 eV below r²SCAN's, and its conduction-band bottom 0.34 eV above r²SCAN's, whose gap is 5.12 eV with the supercell's settings. Unless it is said below, a deep level stays put while those edges move, so its depth changes by that edge's shift.", "The level (+2/0) takes more than one electron at once (negative U), and there the charge +1 lies 0.39 eV higher.", "At a charge of +2, one O atom nearby moves 1.0 Å towards the site, and then has 2 As at 1.82 to 1.89 Å, while 2 other O atoms move 0.5 to 0.7 Å. At a charge of 0, its nearest As (at first 1.70 Å away) moves about 0.15 Å inwards.", "At a charge of +2 the defect can capture an electron from the conduction-band bottom, which frees 3.47 eV. The atoms then move, by 12.0 amu^½ Å in mass-weighted distance, and give 2.82 eV to phonons, so the emission peaks at 0.65 eV. Of that relaxation, 0.34 eV is the correction for the cell's size, mostly for the ions' polarisation beyond it. The motion and its forces are only those within the cell. By the forces that set off that motion, the phonons' mean energy is 27 meV, and so the Huang–Rhys factor is 104. That makes the band 0.65 eV wide at half its height in the cold, and 0.94 eV at 300 K. The two states' parabolas cross 0.04 eV up, which is the classical barrier to capture without light. Any error in HSE06's gap passes into these energies. This capture is at the level (+2/+1), 2.81 eV above the valence-band top and 3.47 eV below the conduction-band bottom. That isn't among the levels above, since the state at a charge of +1 misses being stable by 0.39 eV where it comes nearest. In that state, with one unpaired electron and 94% of the atoms' spin on three O and one As, its nearest As (at first 1.70 Å away) moves about 0.05 Å outwards. Stiff modes rule the phonons' mean energy, so the Huang–Rhys factor is a lower bound. By these energies so much of what the capture frees goes to phonons that it would hardly give light, so its peak and width are only for information. The electron is taken from its band's edge, though by this method it first traps itself in this crystal, by 0.97 eV, which would lower the zero-phonon line by as much. In our tests in GaN, this method's emission peaks were 0.15 to 0.9 eV too low.", "No run was made at a negative charge, since the search stops where PBEsol shows no level of the defect's own for more electrons, so such a state isn't ruled out.", "O₂ is taken as no richer than at 1000 K and 1 bar, and all else is at 0 K. With the Fermi level less than 2.28 eV above the valence-band top its energy is below zero, so it would form until it had pushed the Fermi level back.", "Only the nearest neighbours are listed, so longer bonds may be left out. HSE06 often makes so wide a gap too narrow, by a few tenths of an eV or, in the widest, by over 2 eV, so levels may lie further from one edge or both than is given, and one just inside the true gap may be missed. The edges' error also passes into the formation energies of charged states, and of those with a shallow or localised carrier."]}, "run_times": {"this_property": ["Our DFT code, r²SCAN single point (13 atoms, 4×4×4 k-mesh): 7 s on 4 vCPUs (AMD EPYC).", "Our DFT code, HSE06 single point with band energies (13 atoms, 25 k-points, bands at 1 k-point): 20 s on 16 vCPUs (AMD EPYC).", "Our DFT code, r²SCAN single point with band energies (13 atoms, 108 k-points, bands at 4 k-points): 11 s on 4 vCPUs (AMD EPYC).", "Our DFT code, r²SCAN DFPT Γ-point phonons, permittivity and Born charges with their ground state (13 atoms, 4×4×4 k-mesh, further k-points of its own for the field's response): 24 s on 16 vCPUs (AMD EPYC).", "pydefect, finite-size charge corrections, 9 runs: 2 s each on 4 vCPUs, summing to 18 s.", "Its runs, timed or not, include those on the perfect crystal, and any on an element, but not those behind its hull of competing phases."]}}